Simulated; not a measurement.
{"formula": "AgZn3Al3", "space_group": "P6_3/m", "property": "plasma frequency and Fermi velocity", "method": {"name": "r²SCAN", "program": "The DFT code and BoltzTraP2 26.3.1", "known_error": "In our tests on 28 metals, its plasma frequencies missed the measured ones by 13% in the median and were mostly too high, most of all in the magnets Fe and FeSn, at 1.7 and 2.6 times the measured."}, "notes": ["BoltzTraP2 interpolated the bands from 6104 irreducible k-points. The sums over the Fermi surface are at 300 K, without spin–orbit coupling. The plasma frequency is Drude's, unscreened. All electrons are taken to have one mean free path λ, which isn't calculated. Correlations that make electrons heavier are left out."], "structure": {"cell": {"a": 7.285, "c": 4.749}, "sites": [["Ag", "2c", "1/3", "2/3", 0.25], ["Zn", "6h", 0.4775, 0.0988, 0.25], ["Al", "6h", 0.0488, 0.8077, 0.25]], "relaxed_in": "r²SCAN", "starting_structure": "a calculated one from the Alexandria database"}, "values": {"plasma_frequency_eV": 7.37, "rms_fermi_velocity_1e5_m_per_s": 9.38, "resistivity_times_mean_free_path_1e-16_ohm_m2": 9.26, "lowest_plasma_frequency_eV": 6.76, "highest_plasma_frequency_eV": 8.46, "resistivity_times_mean_free_path_along_best_axis_1e-16_ohm_m2": 7.34, "resistivity_times_mean_free_path_along_worst_axis_1e-16_ohm_m2": 10.7}, "ground_state": {"method": "r²SCAN", "program": "dft", "energy_above_hull_meV_per_atom": 77, "magnetic_order": "none"}, "notes_on_the_results": {"notes": ["The plasma frequency is 6.76 eV in the ab plane and 8.46 along c, with a root mean square of 7.37. On their own k-mesh, these sums have 0.37 states per eV and atom at the Fermi level.", "The resistivity times λ is 10.7 × 10⁻¹⁶ Ω m² in the ab plane and 7.34 along c, with a harmonic mean of 9.26."]}, "run_times": {"this_property": ["r²SCAN single point with band energies, 17 runs (14 atoms, 324 k-points): from 8 s (bands at 54 k-points) to 46 s (bands at 1,018 k-points) on 16 vCPUs, summing to 6.0 min.", "BoltzTraP2, band interpolation and Boltzmann transport, 5 runs (14 atoms): from 12 s (7 bands, 54 irreducible k-points) to 50 s (8 bands, 2,100 irreducible k-points) on 4 vCPUs (AMD EPYC), summing to 1.9 min.", "BoltzTraP2, band interpolation and Boltzmann transport (14 atoms, 8 bands, 6,104 irreducible k-points): 2.5 min on 32 vCPUs (Intel Xeon).", "Together these used 3.0 vCPU-hours."]}}